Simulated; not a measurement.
{"formula": "La3Sc2Mg3", "space_group": "Immm", "property": "relaxed structure and formation energy", "method": {"name": "r²SCAN", "program": "dft", "known_error": "On alloys and other crystals with few anions or none in our tests, it missed measured formation enthalpies by 0.05 eV per atom and volumes by 1.5% on average. Its competing phases and elements may have used any of our builds. Put on one zero, their energies agreed within 0.13 meV per atom in nine of ten, but about one magnetic run in fifty ended in another state."}, "notes": ["A learned potential took the relaxation's first steps, and DFT finished it. No distortion of lower symmetry was looked for, except any that an order of spins or orbitals brings, so the crystal may be unstable against one.", "The hull is built from a list of measured and predicted phases of these elements, in the same method. Most of those were relaxed by a learned potential and then loosely by DFT, which in a few left the potential's cell as it was.", "In our tests the cohesive energies of 22 transition metals missed by 0.4 eV per atom on average, and a compound carries its elements' errors in proportion.", "The states at the Fermi level are averaged over about 0.1 eV.", "A label such as La1 counts that element's sites, in the structure's order.", "The formation energy is relative to double hcp La, hcp Sc (ferromagnetic in r²SCAN, unlike the real metal; the moments lower that metal by about 40 meV per Sc atom) and hcp Mg.", "Our list of phases has no other structure of this formula, so none was compared.", "r²SCAN can give a metal moments that are too large, or that the real one lacks, and can choose the wrong order."], "values": {"formation_energy_eV_per_atom": -0.03, "energy_above_hull_meV_per_atom": 64, "cohesive_energy_eV_per_atom": 3.15, "band_gap_eV": 0.0, "states_at_fermi_level_per_eV_per_atom": 1.1, "unenhanced_sommerfeld_coefficient_mJ_per_K2_per_mol_of_atoms": 2.59, "density_g_per_cm3": 4.07, "volume_Å3_per_atom": 29.55, "magnetic_order": "antiferromagnetic", "kind_of_order_is_decided_in_this_method": true, "net_moment_μB_per_formula_unit": 0.0, "dimensions_of_bonding": 3, "is_polar": false, "nearest_neighbours_Å": {"Sc–Mg": 3.1, "La–Mg": 3.38}, "neighbours": {"La1": "8 Mg (4 at 3.38 and 4 at 3.44 Å) and 2 La at 3.73 Å", "La2": "6 Mg (4 at 3.38 and 2 at 3.46 Å), 4 Sc (2 at 3.49 and 2 at 3.74 Å) and 2 La at 3.73 Å", "Sc": "2 Mg at 3.10 Å (74° apart), 6 Sc (4 at 3.42 and 2 at 3.73 Å) and 4 La (2 at 3.49 and 2 at 3.74 Å)", "Mg1": "8 La (4 at 3.38 and 4 at 3.46 Å)", "Mg2": "2 Sc at 3.10 Å and 6 La (4 at 3.38 and 2 at 3.44 Å)"}, "shortest_distances_of_other_pairs_Å": {"Mg–Mg": 3.73}, "lowest_mixture_of_other_formulas": [{"formula": "LaMg", "space_group": "Pm-3m", "share_of_atoms": 0.75, "formation_energy_eV_per_atom": -0.125, "structure_is_from": "the Materials Project"}, {"formula": "Sc", "share_of_atoms": 0.25}], "energy_above_that_mixture_meV_per_atom": 64}, "structure": {"cell": {"a": 3.726, "b": 5.643, "c": 22.492}, "sites": [["La", "2a", 0, 0, 0], ["La", "4j", 0.5, 0, 0.3702], ["Sc", "4i", 0, 0, 0.239], ["Mg", "2c", 0.5, 0.5, 0], ["Mg", "4j", 0.5, 0, 0.1288]], "relaxed_in": "r²SCAN", "before_relaxation": {"source": "a calculated one from the Alexandria database", "space_group": "Immm", "cell": {"a": 3.731, "b": 5.589, "c": 22.34}, "sites": [["La", "2a", 0, 0, 0], ["La", "4j", 0.5, 0, 0.3702], ["Sc", "4i", 0, 0, 0.239], ["Mg", "2c", 0.5, 0.5, 0], ["Mg", "4j", 0.5, 0, 0.1284]]}}, "run_times": {"relaxation_and_ground_state": ["The learned potential PET-MAD, first guess at the structure, which DFT may not use (8 atoms): 13 s on 4 vCPUs (AMD EPYC).", "r²SCAN single point, 7 runs (8 atoms): from 12 s (160 k-points, light settings) to 78 s (160 k-points, spin-polarised, light settings) on 4 vCPUs (AMD EPYC), summing to 4.4 min.", "r²SCAN single point, 11 runs (spin-polarised): from 14 s (16 atoms, 80 k-points, light settings) to 73 s (16 atoms, 240 k-points) on 16 vCPUs (AMD EPYC), summing to 6.1 min.", "r²SCAN relaxation (8 atoms, 160 k-points, spin-polarised, 5 steps): 17 s on 16 vCPUs (AMD EPYC).", "r²SCAN single point with band energies (16 atoms, 240 k-points, bands at 117 k-points, spin-polarised): 59 s on 16 vCPUs (AMD EPYC).", "Together these used 2.3 vCPU-hours."]}}